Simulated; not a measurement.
{"formula": "MgAl2SiN4", "space_group": "I-42m", "property": "surface energy and band edges", "of": {"face": "(1 0 2)", "termination": "2 N, with MgAl2Si at 0.09 Å beneath it as cut"}, "method": {"name": "r²SCAN on a slab, with HSE06 for the band edges that are marked so", "program": "dft", "known_error": "In our tests on ten faces, ionisation energies were on average 0.4 eV off in HSE06 and 0.8 in r²SCAN, and up to 1.1 and 1.7 too low (MgO), and seven faces' affinities 0.3 and 0.4 eV off on average, and up to 0.9 and 1.2; the surface energy is untested."}, "notes": ["The band edges are the crystal's own, and leave out the face's states in the gap.", "The cut breaks 7.3 Al–N (1.90 Å), 3.6 Mg–N (2.06 Å) and 3.6 Si–N (1.75 Å) bonds per nm², for the two new faces together.", "The slab is bare and stoichiometric. A learned potential (PET-OMat) chose its cut and starting positions, from which r²SCAN relaxed it, with its middle held. A reconstruction may have been missed.", "The remaining notes are on the crystal's structure and ground state.", "The gap in r²SCAN is typically 20 to 30% too narrow, by our tests."], "structure": {"cell": {"a": 4.466, "c": 8.417}, "sites": [["Mg", "2a", 0, 0, 0], ["Al", "4d", 0, 0.5, 0.25], ["Si", "2b", 0, 0, 0.5], ["N", "8i", 0.2211, 0.2211, 0.3737]], "relaxed_in": "r²SCAN", "starting_structure": "a calculated one from the Alexandria database", "slab": {"atoms": 88, "thickness_A": 16.8, "surface_cell": {"a": 4.47, "b": 12.27, "gamma": 90.0}}}, "values": {"surface_energy_J_per_m2": 2.41, "ionisation_energy_eV": 6.08, "electron_affinity_eV": 2.27, "ionisation_energy_hse06_eV": 6.63, "electron_affinity_hse06_eV": 2.15, "gap_at_face_eV": 2.74, "filled_surface_states_above_valence_top_eV": 0.84, "empty_surface_states_below_conduction_bottom_eV": 0.23, "tensile_surface_stress_averaged_over_directions_N_per_m": -0.8, "outer_atoms_move_out_from_slab_middle_A": {"N": 0.0}}, "ground_state": {"method": "r²SCAN", "program": "dft", "energy_above_hull_meV_per_atom": 43, "magnetic_order": "none"}, "run_times": {"this_property": ["The learned potential PET-OMat, first guess at the structure, which DFT may not use (8 atoms): 8 s on 4 vCPUs (AMD EPYC).", "The learned potential PET-OMat, screening and relaxations of candidate slabs, 4 runs (at most 128 atoms): from 66 s (1 face) to 9.6 min (13 faces) on 16 vCPUs, summing to 14 min.", "r²SCAN single point, 7 runs (cell with vacuum): from 14 s (48 atoms, 16 k-points) to 1.8 min (40 atoms, 143 k-points) on 16 vCPUs (AMD EPYC), summing to 4.2 min.", "r²SCAN single point, 8 runs: from 7 s (8 atoms, 150 k-points) to 71 s (8 atoms, 2,431 k-points) on 4 vCPUs (AMD EPYC), summing to 3.8 min.", "r²SCAN single point, 6 runs: from 3 s (8 atoms, 128 k-points) to 44 s (56 atoms, 10 k-points, cell with vacuum) on 4 vCPUs, summing to 1.9 min.", "r²SCAN relaxation in a fixed cell (32 atoms, 16 k-points, cell with vacuum, 5 steps): 29 s on 4 vCPUs (Intel Xeon 6975P-C).", "r²SCAN relaxation in a fixed cell, 2 runs (8 k-points, cell with vacuum): 22 s (48 atoms, 6 steps) and 26 s (56 atoms, 5 steps) on 16 vCPUs (Intel Xeon).", "r²SCAN relaxation in a fixed cell, 3 runs (cell with vacuum): from 19 s (48 atoms, 16 k-points, 4 steps) to 34 s (80 atoms, 8 k-points, 6 steps) on 16 vCPUs (AMD EPYC), summing to 83 s.", "r²SCAN single point with band energies, 3 runs (cell with vacuum): from 31 s (48 atoms, 16 k-points, bands at 24 k-points) to 62 s (88 atoms, 10 k-points, bands at 21 k-points) on 16 vCPUs (AMD EPYC), summing to 2.5 min.", "r²SCAN single point with band energies (8 atoms, 75 k-points, bands at 1 k-point): 5 s on 4 vCPUs (AMD EPYC).", "HSE06 single point with band energies (8 atoms, 75 k-points, bands at 4 k-points): 7 s on 16 vCPUs (AMD EPYC).", "HSE06 single point, 3 runs (cell with vacuum): from 21 s (32 atoms, 9 k-points) to 55 s (48 atoms, 6 k-points) on 16 vCPUs (AMD EPYC), summing to 1.8 min.", "Together these used 7.1 vCPU-hours.", "These runs were for 5 cuts of its faces together."]}}